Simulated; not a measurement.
{"fragment": "Ti(HF)(NH)F3", "formula": "TiH2NF4", "face": "TiN(100)", "about": "Part of a network of reactions for the thermal atomic layer deposition of TiN on itself. The slab was cut from the crystal at rev-vdW-DF2's lattice (a = 4.230 Å), and is 6.4 Å thick, with its lowest 50% of atoms held and N and Ti outermost. In rev-vdW-DF2 it had the lowest surface energy of 6 endings with the film's own formula, of 6 low-index faces that aren't polar, each in its smallest cell. In rev-vdW-DF2's tests of this slab with Cl, CO and an adatom, a finer k-mesh than the energies' moved an energy of adsorption by up to 0.03 eV (1.4%), a wider cell (where the site was the same) by 0.010 eV (0.5%), and more held layers by 0.12 eV (6.2%), where the percentages are of those energies' mean size. Its low work function can bring the program's warning of density in the vacuum, but 7.5 Å more vacuum moved the energies of NH₃, NH₂ and Br by under 0.001 eV (0.1% of their binding). Vibrations are taken on a rigid slab, so by the reduced mass the stretch of a bond to one of its N, other than H's, can be a quarter or more too low.", "method": "Plane-wave PAW DFT. rev-vdW-DF2 made the structures and vibrations, from starts that learned potentials proposed, and r²SCAN+rVV10, optB88-vdW and RPBE are single points on those structures. optB88-vdW is close kin to rev-vdW-DF2, so their agreement shows little, and RPBE has no dispersion, so it binds large fragments too weakly. A star marks what is adsorbed. Each fragment is alone in its cell on a clean face, where a film that grows is crowded and rough. Energies are electronic, with no zero-point energy unless they say so. The slab is Ti48N48, with its lowest 48 atoms held, in a cell of 1.07 nm² by 25 Å, with a dipole correction. Its k-mesh is 2×2 shifted for structures and 3×3 for energies, which are extrapolated from a Gaussian smearing of 0.2 eV. Each energy had a search for lower electronic states. rev-vdW-DF2's also tested for a magnet, and the other methods have spin only where it found one. Free molecules and solids were relaxed in rev-vdW-DF2 too, in cells and meshes of their own, and each method has one cutoff for them and the slab. Atoms count as bonded within 1.22 times the sum of their covalent radii plus 0.1 Å, and hollows of different stacking aren't told apart. Wavenumbers are with the slab held still, so by the reduced mass the stretch of a bond to one of its atoms is too low, by up to about half where that atom is much the lighter.", "search": "The learned potential PET-MAD relaxed 112 starts, which were made by docking it at random sites. It then tried 96 changes to the lowest. Another learned potential relaxed 144 more starts. DFT relaxed 3 of the proposed structures.", "known_errors": ["Against 9 binding energies of H, O and small molecules on Ru, Rh and Ir, derived from measurements, the mean absolute error was 0.33 eV (29% of the mean size) in rev-vdW-DF2, 0.49 (43%) in r²SCAN+rVV10, 0.33 (29%) in optB88-vdW and 0.29 (25%) in RPBE. In rev-vdW-DF2, all of them were too strong. RPBE's error is mostly that of NH₃ and two alkanes, which it binds too weakly or not at all. In rev-vdW-DF2, 7 differences between them of over 0.2 eV (0.61 on average) were 25% off, and 100% had the right sign. So rev-vdW-DF2 missed our pass mark (0.2 eV and 25%, with differences under 50% off and 85% right in sign). Trends between faces are barely tested. No measured case had a halogen, a precursor or a large ligand, or was on Mo or a compound.", "In all 26 whole reactions that were checked against tabulated enthalpies (of metal halides, carbonyls and RuO₄), all four methods put the way from the gaseous precursor to the film too far uphill, by a mean 1.6 to 1.9 eV a molecule (47% to 57% of the mean size). Their spread doesn't show this error, and how it's shared among the steps is unknown.", "A random 75 early fragments were searched again, about three times as hard and from another seed. In rev-vdW-DF2 that found a state over 0.1 eV lower (3% of a mean formation energy) in 6 of them, by at most 0.8 eV. The larger ones among them had had about 50 to 65 starts on PET-MAD, where later ones have 112."], "first_starts_that_became_something_else_on_PET-MAD": {"Ti(NH)F4* + H*": 38, "Ti(NH)F3* + HF*": 22, "Ti(NH2)F4*": 13, "Ti(NH2)F3* + F*": 2, "others": 1}, "formation_energy_eV": {"reaction": "Ti(solid) + 4 HF(g) + NH3(g) → Ti(HF)(NH)F3* + 2.5 H2(g)", "rev-vdW-DF2": -7.94, "r²SCAN+rVV10": -8.87, "optB88-vdW": -8.47, "RPBE": -6.19, "range": "2.68 eV, 34% of their mean size (0.93 eV without RPBE)", "signs": "agree"}, "in_rev-vdW-DF2": {"bonded": "Ti to 1 N and 4 Ti; F to 1 Ti (×3); N to 1 Ti", "bonds_to_the_slab_Å": {"Ti1–N(s)": [1.95], "Ti1–Ti(s)": [2.81, 3.0, 3.0, 3.13], "F4–Ti(s)": [2.07], "F5–Ti(s)": [2.09], "F6–Ti(s)": [2.07], "N7–Ti(s)": [2.05]}, "own_bonds_Å": {"Ti1–F2": 2.24, "F2–H3": 0.98, "Ti1–F4": 1.98, "Ti1–F5": 2.21, "Ti1–F6": 1.98, "Ti1–N7": 1.81, "N7–H8": 1.02}, "bader_charge_e": -1.11, "bader_charges_e": {"Ti1": 2.03, "F2": -0.73, "H3": 0.72, "F4": -0.73, "F5": -0.78, "F6": -0.73, "N7": -1.26, "H8": 0.36}, "work_function_eV": {"clean": 3.17, "with_it": 3.99}, "d_band_centre_of_the_bonded_atoms_when_clean_eV": 0.79, "largest_move_of_a_slab_atom_Å": 0.21, "wavenumbers_cm-1": "84 116 140 148 151 185 187 229 233 265 298 308 322 377 403 410 457 473 575 725 730 961 3043 3427", "poses_and_their_eV_above_it_on_the_structures_mesh": [["Ti to 1 N and 4 Ti; F to 1 Ti (×3); N to 1 Ti", 0.0], ["Ti to 1 N and 3 Ti; F to 1 Ti (×3); N to 1 Ti", 0.33]], "structure_Å": "Ti1 0.00 0.00 1.99; F2 0.18 -0.90 4.03; H3 0.35 -1.71 3.51; F4 1.98 0.13 2.02; F5 0.43 -2.17 2.05; F6 -1.88 -0.64 2.02; N7 -0.35 1.78 2.08; H8 -0.49 2.55 2.74; Ti(s) -2.13 -0.60 -0.03; Ti(s) 0.47 -2.34 -0.03; Ti(s) 2.19 0.26 -0.03; Ti(s) -0.40 1.99 0.04; N(s) 0.03 -0.15 0.05"}, "doubts": ["Some of these results are doubtful; see the notes after them."], "notes_on_the_results": {"doubts": ["In DFT 1 of its 3 starts didn't stay whole, and the lowest of those became Ti(NH2)F4*, so this minimum may be a high and short-lived one, whose energy is no guide to how strongly the face binds it."]}, "run_times": ["a search for a fragment's poses with the learned potential PET-MAD (104 atoms): 775 s on 16 vCPUs (AMD EPYC).", "relaxations with a learned potential, and not DFT (104 atoms): 30 s on one shared H100.", "rev-vdW-DF2 relaxation of a slab, 4 runs (96 to 104 atoms): 72 to 859 s each on 16 vCPUs (AMD EPYC, Intel Xeon).", "rev-vdW-DF2 single point on a slab, with a search for lower electronic states, 3 runs (96 to 104 atoms): 53 to 357 s each on 16 vCPUs (AMD EPYC, Intel Xeon).", "r²SCAN+rVV10 single point on a slab, with a search for lower electronic states, 2 runs (96 to 104 atoms): 141 to 224 s each on 16 vCPUs (AMD EPYC, Intel Xeon).", "optB88-vdW single point on a slab, with a search for lower electronic states, 2 runs (96 to 104 atoms): 53 to 183 s each on 16 vCPUs (AMD EPYC).", "RPBE single point on a slab, with a search for lower electronic states, 2 runs (96 to 104 atoms): 125 to 143 s each on 16 vCPUs (Intel Xeon).", "rev-vdW-DF2 force constants of an adsorbate by finite differences in the DFT code, 2 runs (104 atoms): 359 to 432 s each on 16 vCPUs (AMD EPYC, Intel Xeon)."]}